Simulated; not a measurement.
{"step": "IrF6* + BH2* → IrF5* + BH2F*", "face": "Ir(100)", "about": "Part of a network of reactions for the thermal atomic layer deposition of Ir on itself. The slab was cut from the crystal at rev-vdW-DF2's lattice (a = 3.859 Å), and is 7.7 Å thick, with its lowest 60% of atoms held. In rev-vdW-DF2 its surface energy is 22% above that of the lowest face that was tried, (111). In rev-vdW-DF2's tests of this slab with Cl, CO and an adatom, a finer k-mesh than the energies' moved an energy of adsorption by up to 0.009 eV (0.5%), a wider cell (where the site was the same) by 0.02 eV (0.9%), and more held layers by 0.06 eV (3.3%), where the percentages are of those energies' mean size. This face is as it was cut. A real clean Ir(100) takes on a denser, nearly hexagonal top layer, which many adsorbates undo, and which wasn't calculated.", "method": "Plane-wave PAW DFT in our DFT code. rev-vdW-DF2 made the structures and vibrations, from starts that learned potentials proposed, and r²SCAN+rVV10, optB88-vdW and RPBE are single points on those structures. optB88-vdW is close kin to rev-vdW-DF2, so their agreement shows little, and RPBE has no dispersion, so it binds large fragments too weakly. A star marks what is adsorbed. Each fragment is alone in its cell on a clean face, where a film that grows is crowded and rough. Energies are electronic, with no zero-point energy unless they say so. The slab is Ir80, with its lowest 48 atoms held, in a cell of 1.19 nm² by 25 Å, with a dipole correction. Its k-mesh is 2×2 shifted for structures and 3×3 shifted for energies, which are extrapolated from a Gaussian smearing of 0.2 eV. Each energy had a search for lower electronic states. rev-vdW-DF2's also tested for a magnet, and the other methods have spin only where it found one. Reactants and products are each at their lowest found, and apart, from runs that aren't among those timed here. For a metal complex that any cycle doses, a whole silane, H2, O2, O3 and N2O, that is only among the forms in which it lands from the gas.", "search": "The learned potential PET-MAD began 36 scans and 80 guesses with the bonds half made, and refined the lowest.", "known_errors": ["Against 9 binding energies of H, O and small molecules on Ru, Rh and Ir, derived from measurements, the mean absolute error was 0.33 eV (29% of the mean size) in rev-vdW-DF2, 0.49 (43%) in r²SCAN+rVV10, 0.33 (29%) in optB88-vdW and 0.29 (25%) in RPBE. In rev-vdW-DF2, all of them were too strong. RPBE's error is mostly that of NH₃ and two alkanes, which it binds too weakly or not at all. In rev-vdW-DF2, 7 differences between them of over 0.2 eV (0.61 on average) were 25% off, and 100% had the right sign. So rev-vdW-DF2 missed our pass mark (0.2 eV and 25%, with differences under 50% off and 85% right in sign). Trends between faces are barely tested. No measured case had a halogen, a precursor or a large ligand, or was on Mo or a compound.", "In all 26 whole reactions that were checked against tabulated enthalpies (of metal halides, carbonyls and RuO₄), all four methods put the way from the gaseous precursor to the film too far uphill, by a mean 1.6 to 1.9 eV a molecule (47% to 57% of the mean size). Their spread doesn't show this error, and how it's shared among the steps is unknown.", "A random 162 steps were searched again on PET-MAD alone, about three times as hard and from another seed. In rev-vdW-DF2 its top was over 0.1 eV lower (about 14% of a typical barrier) in 24, and that much higher in 11. Only 10 of the lower ones were converged saddles that lead to the products, and those were at most 0.5 eV lower.", "As a test of the program alone, VASP made r²SCAN+rVV10 single points on the same structures for 1099 steps of smaller fragments without spin. Its barriers differed from our DFT code's by a mean 0.004 eV (0.6% of their mean size), and by at most 0.03."], "outcome": "Its barrier is unknown, which doesn't show that the step is slow. The search with the potential found no path from these reactants to these products.", "notes": ["BH2* has no energy, as it relaxed to B* + 2 H*.", "BH2F* has no energy, as it relaxed to BF* + 2 H*."], "run_times": ["a search for a fragment's poses with the learned potential PET-MAD (87 atoms): 907 s on 16 vCPUs (AMD EPYC).", "a search for a step's saddles with the learned potential PET-MAD (90 atoms): 2,964 s on 16 vCPUs (Intel Xeon)."]}